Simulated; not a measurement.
{"title": "Selective deposition: binding and first reactions of MoF₆ [molybdenum hexafluoride] on amorphous Si₂N₂O with 1.7 NH₂, 3.4 OH and 3.4 NH per nm²", "notation": "A star marks what is bound to the surface.", "series": [{"series": "Selective deposition: MoF₆ [molybdenum hexafluoride] on each surface", "what_changes": "the surface"}, {"series": "Selective deposition: each precursor on amorphous Si₂N₂O with 1.7 NH₂, 3.4 OH and 3.4 NH per nm²", "what_changes": "the precursor"}], "method": {"slab": "The slab was cut from a glass that learned NEP potentials quenched from the melt, and that r²SCAN+rVV10 relaxed to zero stress. Its lower part is held, and the cut bonds there are capped with H. The learned PET-MAD-S 1.6 annealed both the glass and the slab's top, and r²SCAN+rVV10 then chose among several forms. For this record DFT relaxed all but the 43 held atoms of the slab's 115 (Si₃₅N₃₈H₂₄O₁₈), in a periodic cell of 10.92 by 10.79 Å at 90° (1.18 nm²) that is 30 Å high.", "dft": "Plane-wave PAW DFT, with a cutoff of 570 eV (around which the plane waves fade out), the Γ point alone, Gaussian smearing of 0.01 eV and a dipole correction. Each gas is one molecule in a box, at the same cutoff. Structures were converged on r²SCAN+rVV10's own forces, to 0.03 eV/Å unless a doubt says otherwise, by our optimiser, in which a learned potential only chooses the next point. Each energy is then a single point with a search for lower electronic states, magnetic ones included. The values in HSE06-D3(BJ), optB88-vdW, rev-vdW-DF2 and ωB97M-V are such single points on r²SCAN+rVV10's structures, and not those methods' own minima or saddles. ωB97M-V was run only where r²SCAN+rVV10 gives the slab a gap of over 1.2 eV in all the states concerned.", "search_for_poses": "Poses of the whole molecule were proposed by the learned potential PET-MAD-S 1.6.0 and another learned potential, from 240 starts and by brief heating. DFT relaxed 7 of the lowest. The bound state is the lowest that stayed whole, of those and of the reactions' own starts, and a lower one may exist.", "search_for_reactions": "The sorts of reaction were chosen by rule, from the molecule's groups and the face's sites. Each was searched with the potential PET-MAD (PET-MAD-S 1.6, learned from r²SCAN without spin), with D3(BJ) added, from many docked starts at a few sites of each kind and from the lowest poses, by climbing from half-made bonds and by driving them. A second search with a learned potential proposed further paths. DFT followed the likeliest paths of the likeliest sorts, going by their tops and by how firmly their products are held. A product is its own path's, and a lower one may lie at another site. A saddle has a negative curvature in DFT, and was followed down on both sides. No barrier was searched for between the gas, the bound state and a path's own start, unless its outcome or doubts say so. A lower path, or another reaction altogether, may exist.", "warnings": "The optimiser's points go through the program's interface for dynamics, which can warn of a trajectory's energy whenever the search jumps to an unrelated structure. A real change of electronic state at a given structure shows against its single point, and is then listed as a doubt.", "states": "All of these are r²SCAN+rVV10's, unless a key names another method. An atom's number is its place in the cell, and a bonded neighbour is any atom within about 1.3 times the sum of the covalent radii, which at a saddle can be a mere contact. Energies count from the surface before the step, with any arriving gas far away. An imaginary wavenumber is from DFT's curvature along a direction that the optimiser's model gave, so its size is a lower limit. A slab's gap and edges are those of the whole thin slab at its k-points, surface states and underside included, so they aren't the material's own. Where a molecule has no bound empty level, its LUMO is a state of its box. The dipole is the whole cell's, and is positive where its positive end is on top. Positions are those of the molecule and the atoms that hold it, with the vacuum along +z."}, "known_errors": ["This method's transition states missed our check against measurements: r²SCAN+rVV10 put 18 of 19, mostly of small molecules on silicon and metals, lower against the gas than experiments do, and was off by 0.38 eV on average (76% of their mean size, or 3.7 decades in a rate at 250 °C), and rev-vdW-DF2 by 0.30 eV (59%). A second check judged r²SCAN+rVV10's mean errors by pass marks that we fixed beforehand. Its measurements are mostly of small molecules, and its desorptions mostly of weakly bound ones, near 200 K. The 55 free-energy barriers to desorption from metals were 22% off, mostly too high, which passes, but is no better than guessing one value for all (rev-vdW-DF2 was 30% off, mostly too low, and misses). Without Au and Ag r²SCAN+rVV10's error is 32%, which would miss. The 31 on bare oxides and graphite were 18% off, which passes (rev-vdW-DF2 was 29% off, and misses). The 20 prefactors of desorption were 1.5 decades off, mostly too high, which only just passes, but is no better than guessing one value for all. The 16 free-energy barriers to a first reaction on metals were 26% off, mostly too low, which misses (rev-vdW-DF2 was 26% off, mostly too low, and misses). The 14 free-energy barriers to a layer's decomposition on metals were 51% off, mostly too high, which misses, and is no better than guessing one value for all (rev-vdW-DF2 was 50% off, and misses). The worst was four times too high, in a perfect layer that left its fragments no free site, and 3 more layers gave no value. The 10 chances that a precursor reacts at a collision were 4.2 decades off, too high in 8, which misses, and is no better than guessing one value for all (rev-vdW-DF2 was 4.0 decades off, too high in 8, and misses). About half of those references are our estimates from the dose that saturates a face, whereas the calculation is for its best site. The 12 chances that H₂ or CH₄ reacts at a collision with a metal were 1.6 decades off, too high in 12, which passes (rev-vdW-DF2 was 1.0 decades off, too high in 10, and passes). The 43 full layers' densities were 27% off, which misses. On metals the outcome was right for 42 of 43 molecules that react on heating, and 18 of 27 that leave whole, which misses. Another 5 of its slowest cases hadn't ended. No rate was checked for a precursor of Mo, Ru or Hf, on a native oxide, or for any precursor on a layer.", "In r²SCAN+rVV10, 39 bound states moved by 0.02 eV on average (1% of the binding), and by 0.2 eV at most. The tops of 34 fastest reactions moved by 0.11 eV (11% of the barrier): four were lower by 0.1 to 0.5 eV, and three were higher, the worst by 0.8 and 1.2 eV. Once a slower reaction's top fell by 0.5 eV, which made it the fastest. Both searches share their potentials and their rules for sites, so they can miss the same path.", "Outside the rates, energies are electronic ones, extrapolated to no smearing, with no zero-point, thermal or entropy terms and no spin–orbit coupling. They hold for this slab and coverage, and the slab's size wasn't varied for this case.", "The face is one ideal slab, without steps, defects or impurities other than any that its description names, and it carries one such molecule in each cell.", "These are calculated steps on ideal slabs, and no forecast of whether or where a film grows, even where the methods agree. A rule that we built on such steps called 22 of 50 published cases of selective deposition rightly (44%), where always saying “no selectivity” gets 25.", "The Si₂N₂O slab isn't in its lowest form. The values here count from the slab as it was prepared, unless they say otherwise."], "doubts": ["This is one patch of 1.2 nm² of one glass, whose sites differ from each other and from other patches'. Its top has tetrahedra that share an edge, which may be unusually reactive.", "Some of these results are doubtful; see the notes after them."], "binding": {"value": {"quantity": "adsorption energy, which is negative where it binds. With its sign turned it's the barrier to desorption, if none lies in the way of adsorption", "eV": {"r²SCAN+rVV10": -1.29, "HSE06-D3(BJ)": -1.21, "optB88-vdW": -1.17, "rev-vdW-DF2": -1.0, "ωB97M-V": -1.15}, "agreement": "The slab's 5 methods with dispersion agree on the sign, and span 0.29 eV, or 22% of r²SCAN+rVV10's value."}, "relaxed_poses_above_the_lowest_in_r²SCAN+rVV10_eV": "0.00, 0.41, 0.55, 0.61, 0.61, 0.64, 0.81. These are the relaxations' own energies, before any search for a lower magnetic state.", "held_by": "1 bond between its Mo and the face's O and 5 hydrogen bonds between its F and the face's H", "shortest_distances_Å": {"its Mo to the face's O": 1.83, "its F to the face's H": 1.54}, "its_most_stretched_bond": "Mo–F, by 10%", "states": {"the surface alone": {"bonded_neighbours_Å": {"O104": "H105 0.96, Si75 1.64", "H105": "O104 0.96"}, "bader_charges_e": {"O104": -1.45, "H105": 0.6}, "gap_eV": {"r²SCAN+rVV10": 4.45, "HSE06-D3(BJ)": 5.21}, "band_edges_from_the_vacuum_eV": {"r²SCAN+rVV10": {"highest_filled": -5.58, "lowest_empty": -1.13}, "HSE06-D3(BJ)": {"highest_filled": -6.24, "lowest_empty": -1.03}}, "dipole_e_Å": -0.1}, "the free molecule": {"bonded_neighbours_Å": {"Mo116": "F121 1.83, F122 1.83, F118 1.83, F120 1.83, F119 1.83, F117 1.83", "F117": "Mo116 1.83"}, "bader_charges_e": {"Mo116": 3.25, "F117": -0.54}, "homo_lumo_gap_eV": {"r²SCAN+rVV10": 4.87, "HSE06-D3(BJ)": 6.23}}, "the bound molecule": {"bonded_neighbours_Å": {"O104": "Si75 1.65, Mo116 1.83", "H105": "N106 1.06", "Mo116": "O104 1.83, F118 1.85, F119 1.85, F120 1.90, F122 1.91, F121 1.97, F117 2.01", "F117": "Mo116 2.01"}, "bader_charges_e": {"O104": -1.26, "H105": 0.56, "Mo116": 3.17, "F117": -0.68, "sum over the atoms from the gas": -0.54}, "gap_eV": {"r²SCAN+rVV10": 1.43, "HSE06-D3(BJ)": 2.31}, "dipole_e_Å": -0.8}}, "vibrations": {"method": "r²SCAN+rVV10, harmonic, with imaginary wavenumbers written as negative", "moving_atoms": "H6F6MoNO", "zero_point_energy_less_the_reactants_eV": 0.11, "wavenumbers_per_cm": [3553, 3523, 3431, 3383, 3170, 2778, 1631, 1583, 1426, 1208, 987, 920, 913, 897, 856, 692, 657, 648, 607, 571, 540, 522, 503, 481, 469, 433, 430, 412, 390, 366, 360, 335, 325, 293, 262, 237, 210, 167, 142, 100, 92, 77, 61, 52, 32]}, "positions_Å": "Si75 6.41 8.11 14.67; O104 7.25 8.73 15.96; H105 7.83 5.60 17.13; N106 8.26 4.82 16.56; Mo116 7.90 8.60 17.67; F117 6.98 6.82 17.57; F118 8.52 7.88 19.25; F119 6.30 8.78 18.59; F120 7.59 10.48 17.77; F121 9.17 7.36 16.82; F122 9.61 9.46 17.68"}, "reactions": [{"sort": "exchange of its F with the face's O–H", "equation": "O–H* + MoF₆ → O–MoF₅* + HF", "reacting_bonds": {"where_the_path's_search_began": "at an OH bonded to one Si, with the proton brought to an NH₂ bonded to one Si", "bonds_to_form": ["Mo116–O104"], "bonds_to_break": ["O104–H105", "Mo116–F117"], "pairs_that_the_search_drew_together": ["H105–F117", "H105–N106"]}, "outcome": "Two saddles were found on the path.", "values": [{"quantity": "barrier, from the bound molecule to the highest later saddle", "eV": {"r²SCAN+rVV10": 0.4, "HSE06-D3(BJ)": 0.26, "optB88-vdW": 0.34, "rev-vdW-DF2": 0.33}, "agreement": "The slab's 4 methods with dispersion span 0.14 eV, or 35% of r²SCAN+rVV10's value."}, {"quantity": "energy of the highest later saddle, from the reactants apart", "eV": {"r²SCAN+rVV10": -0.89, "HSE06-D3(BJ)": -0.95, "optB88-vdW": -0.83, "rev-vdW-DF2": -0.67}, "agreement": "The slab's 4 methods with dispersion agree on the sign, and span 0.28 eV, or 31% of r²SCAN+rVV10's value."}, {"quantity": "energy of an earlier saddle, which the molecule crosses as it binds, from the reactants apart", "eV": {"r²SCAN+rVV10": -0.54, "HSE06-D3(BJ)": -0.35, "optB88-vdW": -0.41, "rev-vdW-DF2": -0.25}, "agreement": "The slab's 4 methods with dispersion agree on the sign, and span 0.29 eV, or 54% of r²SCAN+rVV10's value."}, {"quantity": "reaction energy with all the products on the surface, from the reactants apart", "eV": {"r²SCAN+rVV10": -1.19, "HSE06-D3(BJ)": -1.3, "optB88-vdW": -1.23, "rev-vdW-DF2": -1.05}, "agreement": "The slab's 4 methods with dispersion agree on the sign, and span 0.25 eV, or 21% of r²SCAN+rVV10's value."}, {"quantity": "reaction energy with the by-product in the gas, from the reactants apart", "eV": {"r²SCAN+rVV10": -0.57, "HSE06-D3(BJ)": -0.79, "optB88-vdW": -0.65, "rev-vdW-DF2": -0.52}, "agreement": "The slab's 4 methods with dispersion agree on the sign, and span 0.27 eV, or 47% of r²SCAN+rVV10's value."}, {"quantity": "desorption energy of the by-product, which includes the surface's relaxation afterwards, with no barrier searched for", "eV": {"r²SCAN+rVV10": 0.63, "HSE06-D3(BJ)": 0.51, "optB88-vdW": 0.58, "rev-vdW-DF2": 0.53}, "agreement": "The slab's 4 methods with dispersion agree on the sign, and span 0.12 eV, or 19% of r²SCAN+rVV10's value."}], "notes": ["Where two minima follow each other on the path, the saddle between them wasn't located. They can differ in conformation or in bonding."], "states": [{"state": "the path's start", "is": "a minimum", "energy_eV": -0.64, "lengths_Å": {"Mo116–O104": 2.2, "O104–H105": 1.01, "Mo116–F117": 1.86, "H105–F117": 2.24, "H105–N106": 1.81}, "bonded_neighbours_Å": {"O104": "H105 1.01, Si75 1.69, Mo116 2.20", "H105": "O104 1.01", "N106": "H107 1.01, H108 1.01, Si76 1.72", "Mo116": "F121 1.85, F119 1.85, F117 1.86, F118 1.86, F120 1.86, F122 1.87, O104 2.20", "F117": "Mo116 1.86"}, "bader_charges_e": {"O104": -1.4, "H105": 0.64, "N106": -1.57, "Mo116": 3.19, "F117": -0.56, "sum over the atoms from the gas": -0.22}, "gap_eV": {"r²SCAN+rVV10": 0.62, "HSE06-D3(BJ)": 1.5}, "dipole_e_Å": -0.57}, {"state": "saddle 1", "is": "a saddle", "energy_eV": -0.54, "lengths_Å": {"Mo116–O104": 2.11, "O104–H105": 1.23, "Mo116–F117": 1.86, "H105–F117": 2.27, "H105–N106": 1.29}, "angles_deg": {"H105–O104–Mo116": 111, "F117–Mo116–O104": 76}, "imaginary_wavenumber_per_cm": 736, "bonded_neighbours_Å": {"O104": "H105 1.23, Si75 1.66, Mo116 2.11", "H105": "O104 1.23, N106 1.29", "N106": "H107 1.01, H108 1.02, H105 1.29, Si76 1.78", "Mo116": "F121 1.86, F118 1.86, F119 1.86, F117 1.86, F120 1.87, F122 1.89, O104 2.11", "F117": "Mo116 1.86"}, "bader_charges_e": {"O104": -1.4, "H105": 0.59, "N106": -1.5, "Mo116": 3.19, "F117": -0.58}, "gap_eV": {"r²SCAN+rVV10": 0.87, "HSE06-D3(BJ)": 1.77}, "dipole_e_Å": -0.62}, {"state": "intermediate 1", "is": "a minimum", "energy_eV": -1.11, "lengths_Å": {"Mo116–O104": 1.84, "O104–H105": 3.18, "Mo116–F117": 1.99, "H105–F117": 1.55, "H105–N106": 1.06}}, {"state": "intermediate 2", "is": "a minimum", "energy_eV": -1.29, "lengths_Å": {"Mo116–O104": 1.83, "O104–H105": 3.38, "Mo116–F117": 2.01, "H105–F117": 1.55, "H105–N106": 1.06}, "bonded_neighbours_Å": {"O104": "Si75 1.65, Mo116 1.83", "H105": "N106 1.06", "N106": "H108 1.02, H107 1.04, H105 1.06, Si76 1.81", "Mo116": "O104 1.83, F118 1.84, F119 1.86, F120 1.90, F122 1.92, F121 1.97, F117 2.01", "F117": "Mo116 2.01"}, "bader_charges_e": {"O104": -1.26, "H105": 0.56, "N106": -1.48, "Mo116": 3.17, "F117": -0.68}, "gap_eV": {"r²SCAN+rVV10": 1.44, "HSE06-D3(BJ)": 2.32}, "dipole_e_Å": -0.82}, {"state": "saddle 2", "is": "a saddle", "energy_eV": -0.89, "lengths_Å": {"Mo116–O104": 1.81, "O104–H105": 3.07, "Mo116–F117": 2.8, "H105–F117": 1.0, "H105–N106": 1.54}, "angles_deg": {"H105–O104–Mo116": 76, "F117–Mo116–O104": 73}, "imaginary_wavenumber_per_cm": 78, "bonded_neighbours_Å": {"O104": "Si75 1.68, Mo116 1.81", "H105": "F117 1.00", "N106": "H108 1.01, H107 1.02, Si76 1.72", "Mo116": "O104 1.81, F119 1.84, F118 1.84, F121 1.85, F120 1.87, F122 1.89", "F117": "H105 1.00"}, "bader_charges_e": {"O104": -1.22, "H105": 0.69, "N106": -1.6, "Mo116": 3.16, "F117": -0.77}, "gap_eV": {"r²SCAN+rVV10": 1.01, "HSE06-D3(BJ)": 1.82}, "dipole_e_Å": -0.73}, {"state": "the path's end", "is": "a minimum", "energy_eV": -1.19, "lengths_Å": {"Mo116–O104": 1.81, "O104–H105": 3.45, "Mo116–F117": 4.34, "H105–F117": 0.99, "H105–N106": 1.61}, "bonded_neighbours_Å": {"O104": "Si75 1.69, Mo116 1.81", "H105": "F117 0.99", "N106": "H108 1.01, H107 1.02, Si76 1.73", "Mo116": "O104 1.81, F119 1.84, F121 1.85, F118 1.85, F120 1.86, F122 1.87", "F117": "H105 0.99"}, "bader_charges_e": {"O104": -1.22, "H105": 0.7, "N106": -1.57, "Mo116": 3.17, "F117": -0.79}, "gap_eV": {"r²SCAN+rVV10": 0.42, "HSE06-D3(BJ)": 1.24}, "dipole_e_Å": -0.63}, {"state": "the surface after the step", "is": "a minimum", "lengths_Å": {"Mo116–O104": 1.81}, "bonded_neighbours_Å": {"O104": "Si75 1.69, Mo116 1.81", "N106": "H108 1.01, H107 1.01, Si76 1.68", "Mo116": "O104 1.81, F119 1.84, F121 1.84, F118 1.85, F120 1.86, F122 1.87"}, "bader_charges_e": {"O104": -1.22, "N106": -1.62, "Mo116": 3.17}, "gap_eV": {"r²SCAN+rVV10": 0.5, "HSE06-D3(BJ)": 1.33}, "band_edges_from_the_vacuum_eV": {"r²SCAN+rVV10": {"highest_filled": -6.41, "lowest_empty": -5.91}, "HSE06-D3(BJ)": {"highest_filled": -7.05, "lowest_empty": -5.71}}, "dipole_e_Å": -0.63}, {"state": "the leaving gas", "is": "a molecule of HF", "lengths_Å": {"H105–F117": 0.92}, "bonded_neighbours_Å": {"H105": "F117 0.92", "F117": "H105 0.92"}, "bader_charges_e": {"H105": 0.72, "F117": -0.72}, "homo_lumo_gap_eV": {"r²SCAN+rVV10": 9.73, "HSE06-D3(BJ)": 10.74}}], "positions_Å": {"saddle 2": "Si75 6.40 8.08 14.66; Si76 7.69 4.97 14.89; O104 7.28 8.61 15.99; H105 6.99 5.80 17.18; N106 8.10 4.93 16.56; H107 8.00 4.00 16.98; H108 8.96 5.38 16.86; Mo116 7.53 8.87 17.76; F117 6.24 6.41 17.44; F118 7.53 8.65 19.59; F119 5.70 8.83 17.94; F120 7.21 10.70 17.93; F121 8.62 7.37 17.83; F122 9.23 9.66 17.55", "the surface after the step": "Si75 6.38 8.06 14.62; Si76 7.71 5.02 14.98; O104 7.21 8.51 16.02; N106 8.16 5.11 16.60; H107 8.07 4.30 17.19; H108 8.86 5.76 16.93; Mo116 7.27 8.97 17.77; F118 7.19 9.45 19.55; F119 6.16 7.57 18.20; F120 5.80 10.09 17.53; F121 8.77 7.96 18.12; F122 8.36 10.45 17.45"}, "notes_on_the_results": {"doubts": ["The bound molecule, or a like form of it, lies on its path, past a saddle at -0.54 eV in r²SCAN+rVV10. That saddle counts in the rate from the gas and in desorption, though another way in might be lower. The top that is given is the highest after it, and its vibrations are estimated."]}}, {"sort": "exchange of its F with the face's N–H", "equation": "N–H* + MoF₆ → N–MoF₅* + HF", "reacting_bonds": {"where_the_path's_search_began": "at an NH₂ bonded to one Si, with the proton brought to an NH₂ bonded to one Si", "bonds_to_form": ["Mo116–N113"], "bonds_to_break": ["N113–H114", "Mo116–F117"], "pairs_that_the_search_drew_together": ["H114–F117", "H114–N106"]}, "outcome": "Two saddles were found on the path.", "doubts": ["Some of these results are doubtful; see the notes after them."], "values": [{"quantity": "barrier, from the bound molecule to the highest saddle", "eV": {"r²SCAN+rVV10": 1.1, "HSE06-D3(BJ)": 1.13, "optB88-vdW": 1.15, "rev-vdW-DF2": 1.08}, "agreement": "The slab's 4 methods with dispersion span 0.07 eV, or 6% of r²SCAN+rVV10's value."}, {"quantity": "energy of the highest saddle, from the reactants apart", "eV": {"r²SCAN+rVV10": -0.19, "HSE06-D3(BJ)": -0.08, "optB88-vdW": -0.03, "rev-vdW-DF2": 0.08}, "agreement": "The slab's 4 methods with dispersion disagree on the sign, and span 0.27 eV, or 142% of r²SCAN+rVV10's value."}, {"quantity": "reaction energy with all the products on the surface, from the reactants apart", "eV": {"r²SCAN+rVV10": -1.0, "HSE06-D3(BJ)": -1.24, "optB88-vdW": -1.05, "rev-vdW-DF2": -0.92}, "agreement": "The slab's 4 methods with dispersion agree on the sign, and span 0.32 eV, or 32% of r²SCAN+rVV10's value."}, {"quantity": "reaction energy with the by-product in the gas, from the reactants apart", "eV": {"r²SCAN+rVV10": 0.04, "HSE06-D3(BJ)": -0.18, "optB88-vdW": -0.03, "rev-vdW-DF2": 0.07}, "agreement": "The slab's 4 methods with dispersion disagree on the sign, and span 0.25 eV, about a value near zero."}, {"quantity": "desorption energy of the by-product, which includes the surface's relaxation afterwards, with no barrier searched for", "eV": {"r²SCAN+rVV10": 1.04, "HSE06-D3(BJ)": 1.06, "optB88-vdW": 1.02, "rev-vdW-DF2": 1.0}, "agreement": "The slab's 4 methods with dispersion agree on the sign, and span 0.06 eV, or 6% of r²SCAN+rVV10's value."}], "notes": ["Where two minima follow each other on the path, the saddle between them wasn't located. They can differ in conformation or in bonding."], "states": [{"state": "saddle 1", "is": "a saddle", "energy_eV": -0.19, "lengths_Å": {"Mo116–N113": 2.11, "N113–H114": 1.44, "Mo116–F117": 1.86, "H114–F117": 2.33, "H114–N106": 1.22}, "angles_deg": {"H114–N113–Mo116": 104, "F117–Mo116–N113": 82}, "imaginary_wavenumber_per_cm": 778, "bonded_neighbours_Å": {"N106": "H107 1.02, H108 1.02, H114 1.22, Si76 1.79", "N113": "H115 1.02, Si84 1.75, Mo116 2.11", "H114": "N106 1.22", "Mo116": "F121 1.85, F117 1.86, F118 1.87, F122 1.88, F120 1.88, F119 1.99, N113 2.11", "F117": "Mo116 1.86"}, "bader_charges_e": {"N106": -1.47, "N113": -1.56, "H114": 0.52, "Mo116": 3.12, "F117": -0.59}, "gap_eV": {"r²SCAN+rVV10": 1.0, "HSE06-D3(BJ)": 1.91}, "dipole_e_Å": -0.85}, {"state": "the path's end", "is": "a minimum", "energy_eV": -1.0, "lengths_Å": {"Mo116–N113": 1.79, "N113–H114": 3.46, "Mo116–F117": 3.7, "H114–F117": 1.64, "H114–N106": 1.04}, "bonded_neighbours_Å": {"N106": "H108 1.02, H107 1.04, H114 1.04, Si76 1.82", "N113": "Si84 1.72, Mo116 1.79", "H114": "N106 1.04", "Mo116": "N113 1.79, F121 1.84, F119 1.84, F118 1.89, F122 1.94, F120 1.97", "F117": "H115 0.98"}, "bader_charges_e": {"N106": -1.46, "N113": -1.52, "H114": 0.54, "Mo116": 2.99, "F117": -0.76}, "gap_eV": {"r²SCAN+rVV10": 1.69, "HSE06-D3(BJ)": 2.73}, "dipole_e_Å": -1.11, "other_bonds_since_the_reactants": "H115–F117 formed, and N113–H115 parted"}, {"state": "the surface after the step", "is": "a minimum", "lengths_Å": {"Mo116–N113": 1.9}, "bonded_neighbours_Å": {"N106": "H108 1.01, H107 1.02, Si76 1.71", "N113": "H115 1.04, Si84 1.76, Mo116 1.90", "Mo116": "F119 1.83, F121 1.83, F122 1.86, F118 1.87, F120 1.91, N113 1.90"}, "bader_charges_e": {"N106": -1.58, "N113": -1.51, "Mo116": 3.08}, "gap_eV": {"r²SCAN+rVV10": 0.31, "HSE06-D3(BJ)": 1.18}, "band_edges_from_the_vacuum_eV": {"r²SCAN+rVV10": {"highest_filled": -6.32, "lowest_empty": -6.01}, "HSE06-D3(BJ)": {"highest_filled": -6.99, "lowest_empty": -5.81}}, "dipole_e_Å": -0.58}], "notes_on_the_results": {"doubts": ["At its path's end the HF has given its proton to another atom, so its desorption energy includes its forming again.", "By the path's end, H115–F117 formed, and N113–H115 parted too. The energies include that."]}}, {"sort": "scission of its Mo–F bond", "equation": "MoF₆ → MoF₅* + F*, opening one of the face's Si–N bonds", "reacting_bonds": {"where_the_path's_search_began": "with the molecule's Mo brought to an NH bonded to two Si, and its F to a Si atom bonded to one N and three O, across the bond between those", "bonds_to_form": ["Mo116–N83", "F118–Si80"], "bonds_to_break": ["Mo116–F118", "N83–Si80"]}, "outcome": "One saddle was found on the path.", "doubts": ["Some of these results are doubtful; see the notes after them."], "values": [{"quantity": "barrier, from the bound molecule to the highest saddle", "eV": {"r²SCAN+rVV10": 1.54, "HSE06-D3(BJ)": 1.68, "optB88-vdW": 1.5, "rev-vdW-DF2": 1.5}, "agreement": "The slab's 4 methods with dispersion span 0.18 eV, or 12% of r²SCAN+rVV10's value."}, {"quantity": "energy of the highest saddle, from the reactants apart", "eV": {"r²SCAN+rVV10": 0.26, "HSE06-D3(BJ)": 0.47, "optB88-vdW": 0.33, "rev-vdW-DF2": 0.5}, "agreement": "The slab's 4 methods with dispersion agree on the sign, and span 0.24 eV, or 92% of r²SCAN+rVV10's value."}, {"quantity": "reaction energy with all the products on the surface, from the reactants apart", "eV": {"r²SCAN+rVV10": -1.58, "HSE06-D3(BJ)": -1.57, "optB88-vdW": -1.58, "rev-vdW-DF2": -1.34}, "agreement": "The slab's 4 methods with dispersion agree on the sign, and span 0.24 eV, or 15% of r²SCAN+rVV10's value."}], "states": [{"state": "the saddle", "is": "a saddle", "energy_eV": 0.26, "lengths_Å": {"Mo116–N83": 2.13, "F118–Si80": 1.75, "Mo116–F118": 2.3, "N83–Si80": 2.05}, "angles_deg": {"F118–Mo116–N83": 62, "Si80–N83–Mo116": 100, "Mo116–F118–Si80": 103, "N83–Si80–F118": 74}, "imaginary_wavenumber_per_cm": 25, "bonded_neighbours_Å": {"Si80": "O68 1.63, O109 1.64, O71 1.67, F118 1.75, N83 2.05", "N83": "H100 1.03, Si72 1.83, Si80 2.05, Mo116 2.13", "Mo116": "F119 1.82, F117 1.84, F121 1.84, F122 1.86, F120 1.86, F118 2.30, N83 2.13", "F118": "Si80 1.75, Mo116 2.30"}, "bader_charges_e": {"Si80": 3.31, "N83": -1.7, "Mo116": 3.07, "F118": -0.81, "sum over the atoms from the gas": -0.52}, "gap_eV": {"r²SCAN+rVV10": 0.09, "HSE06-D3(BJ)": 0.7}, "dipole_e_Å": -0.51}, {"state": "the path's end", "is": "a minimum", "energy_eV": -1.58, "lengths_Å": {"Mo116–N83": 1.91, "F118–Si80": 1.59, "Mo116–F118": 3.59, "N83–Si80": 3.51}, "bonded_neighbours_Å": {"Si80": "F118 1.59, O109 1.59, O68 1.62, O71 1.63", "N83": "H100 1.03, Si72 1.75, Mo116 1.91", "Mo116": "F119 1.83, F120 1.85, F117 1.85, F121 1.87, F122 1.89, N83 1.91", "F118": "Si80 1.59"}, "bader_charges_e": {"Si80": 3.35, "N83": -1.52, "Mo116": 3.08, "F118": -0.87, "sum over the atoms from the gas": -0.74}, "gap_eV": {"r²SCAN+rVV10": 0.72, "HSE06-D3(BJ)": 1.6}, "dipole_e_Å": -0.7}], "notes_on_the_results": {"doubts": ["At the path's start Mo116–F118 parted already. No saddle was located for that, and one may lie higher."]}}], "rates": {"about": "Rates are by transition-state theory, from each named method's energies on r²SCAN+rVV10's structures, with a value for each temperature. The spread is the range of the methods' logarithms. rev-vdW-DF2 and optB88-vdW are close kin, so their agreement shows little. Gases are ideal, with their translation, rigid rotation, symmetry number and spin. Calculated vibrations are r²SCAN+rVV10's harmonic ones, of the whole molecule and of the surface's light atoms that it engages. A small imaginary one counts as real, and any under 50 cm⁻¹ is raised to that. Estimated vibrations come from a rule of ours, which turns a gas's rigid motions into soft vibrations and is fitted to calculated ones, so their prefactors are only typical ones. On 919 calculated states, most of them outside that fit, it misses the free energy's thermal part by 12% on average (about 13-fold in a rate at 280 °C), and by far more with bulky ligands, so it's shifted to match a like calculated state where there is one. Every site is taken to cover 0.2 nm², to match the calculated one, to ignore its neighbours and to trap each molecule that strikes it while it's empty. Desorption follows from that by detailed balance. Where an earlier saddle lies between the gas and the bound molecule, desorption has to cross that too. “At once” marks a constant over kT/h, about 10¹³ s⁻¹, where this theory fails and no spread is given. A reaction's rate is how fast an unreacted site is converted for good, if that were its only reaction. A product can fall back until its by-product leaves, or until a further step uses it up, which is assumed to take a second. Only the time that a site spends unreacted is counted, so a rate can exceed that step's. The rate includes the wait for a molecule, so it can't exceed the collisions, and methods that all reach that limit may still differ on the barrier. Tunnelling, other conformers and a weakly bound molecule's free gliding are left out, so the spread isn't the whole error. These are single steps on an ideal face, and not rates of growth.", "celsius": [150, 250, 350, 450], "gas_pressure_Pa": 10, "log10_collisions_with_a_site_per_second": [4.2, 4.2, 4.2, 4.1], "the_whole_molecule": {"vibrations": "calculated", "entropy_of_adsorption_J_per_mol_K_at_250_C_and_1_bar": -202, "desorption": {"log10_prefactor_per_second_at_250_C": 14.3, "arrhenius_activation_energy_eV_at_250_C": {"r²SCAN+rVV10": 0.8}, "log10_rate_constant_per_second": {"r²SCAN+rVV10": [4.4, 6.6, 7.7, 8.5], "rev-vdW-DF2": [5.1, 6.7, 7.7, 8.4], "optB88-vdW": [4.9, 6.5, 7.6, 8.3], "HSE06-D3(BJ)": [3.8, 5.6, 6.8, 7.7], "spread": [1.3, 1.1, 0.9, 0.8]}}, "log10_share_of_sites_taken_if_it_did_not_react": {"r²SCAN+rVV10": [-0.4, -2.9, -4.8, -6.1], "rev-vdW-DF2": [-3.6, -5.7, -7.1, -8.1], "optB88-vdW": [-1.5, -4.0, -5.7, -6.9], "HSE06-D3(BJ)": [-1.1, -3.6, -5.4, -6.6], "ωB97M-V": [-1.8, -4.2, -5.9, -7.1], "spread": [3.2, 2.8, 2.3, 2.0]}}, "reactions": [{"equation": "O–H* + MoF₆ → O–MoF₅* + HF", "vibrations": "calculated and estimated", "over_its_transition_state_from_the_bound_molecule": {"log10_prefactor_per_second_at_250_C": 13.5, "arrhenius_activation_energy_eV_at_250_C": {"r²SCAN+rVV10": 0.44, "rev-vdW-DF2": 0.37, "optB88-vdW": 0.39, "HSE06-D3(BJ)": 0.3}, "log10_rate_constant_per_second": {"r²SCAN+rVV10": [8.2, 9.2, 9.9, 10.4], "rev-vdW-DF2": [9.1, 9.9, 10.5, 10.9], "optB88-vdW": [8.9, 9.7, 10.3, 10.8], "HSE06-D3(BJ)": [9.9, 10.6, 11.0, 11.4], "spread": [1.7, 1.4, 1.1, 1.0]}}, "log10_reverse_rate_constant_per_second": {"r²SCAN+rVV10": [6.8, 7.7, 8.3, 8.7], "rev-vdW-DF2": [6.0, 7.0, 7.7, 8.2], "optB88-vdW": [5.8, 6.8, 7.6, 8.1], "HSE06-D3(BJ)": [6.3, 7.3, 7.9, 8.4], "spread": [1.0, 0.9, 0.7, 0.6]}, "desorption_of_its_by_product": {"log10_prefactor_per_second_at_250_C": 15.9, "arrhenius_activation_energy_eV_at_250_C": {"r²SCAN+rVV10": 0.55, "rev-vdW-DF2": 0.46, "optB88-vdW": 0.51, "HSE06-D3(BJ)": 0.44}, "log10_rate_constant_per_second": {"r²SCAN+rVV10": [9.3, 10.5, 11.4, 12.0], "rev-vdW-DF2": [10.4, 11.4, 12.1, 12.6], "optB88-vdW": [9.8, 11.0, 11.8, 12.3], "HSE06-D3(BJ)": [10.6, 11.6, 12.3, 12.8], "spread": [1.3, 1.1, 0.9, 0.8]}}, "log10_chance_that_a_colliding_molecule_reacts_before_it_leaves": {"r²SCAN+rVV10": [-0.1, -0.6, -1.3, -1.8], "rev-vdW-DF2": [-2.7, -3.3, -3.6, -3.8], "optB88-vdW": [-0.9, -1.7, -2.3, -2.7], "HSE06-D3(BJ)": [-1.5, -2.3, -2.8, -3.1], "spread": [2.6, 2.7, 2.3, 2.0]}, "log10_rate_per_site_per_second_if_it_were_the_only_reaction": {"r²SCAN+rVV10": [4.2, 3.6, 2.9, 2.3], "rev-vdW-DF2": [1.5, 0.9, 0.6, 0.3], "optB88-vdW": [3.4, 2.5, 1.9, 1.4], "HSE06-D3(BJ)": [2.7, 1.9, 1.4, 1.0], "spread": [2.7, 2.7, 2.3, 2.0]}}, {"equation": "N–H* + MoF₆ → N–MoF₅* + HF", "vibrations": "calculated and estimated", "over_its_transition_state_from_the_bound_molecule": {"log10_prefactor_per_second_at_250_C": 13.1, "log10_rate_constant_per_second": {"r²SCAN+rVV10": [1.0, 3.3, 4.9, 6.0], "rev-vdW-DF2": [1.2, 3.5, 5.0, 6.1], "optB88-vdW": [0.4, 2.8, 4.5, 5.7], "HSE06-D3(BJ)": [0.6, 3.0, 4.6, 5.8], "spread": [0.8, 0.7, 0.5, 0.4]}}, "log10_rate_per_site_per_second_if_it_were_the_only_reaction": {"r²SCAN+rVV10": [0.6, 0.4, 0.1, -0.1], "rev-vdW-DF2": [-2.4, -2.2, -2.1, -2.0], "optB88-vdW": [-1.1, -1.2, -1.2, -1.2], "HSE06-D3(BJ)": [-0.5, -0.7, -0.8, -0.9], "spread": [3.0, 2.6, 2.2, 1.9]}}, {"equation": "MoF₆ → MoF₅* + F*, opening one of the face's Si–N bonds", "vibrations": "calculated and estimated", "over_its_transition_state_from_the_bound_molecule": {"log10_prefactor_per_second_at_250_C": 13.1, "log10_rate_constant_per_second": {"r²SCAN+rVV10": [-4.9, -1.5, 0.8, 2.5], "rev-vdW-DF2": [-4.4, -1.1, 1.2, 2.8], "optB88-vdW": [-4.4, -1.1, 1.2, 2.8], "HSE06-D3(BJ)": [-6.6, -2.8, -0.3, 1.6], "spread": [2.2, 1.7, 1.5, 1.2]}}, "log10_rate_per_site_per_second_if_it_were_the_only_reaction": {"r²SCAN+rVV10": [-5.3, -4.4, -4.0, -3.9], "rev-vdW-DF2": [-8.0, -6.8, -5.9, -5.6], "optB88-vdW": [-6.0, -5.1, -4.5, -4.2], "HSE06-D3(BJ)": [-7.7, -6.5, -5.7, -5.1], "spread": [2.7, 2.4, 1.9, 1.7]}}]}, "notes_on_the_results": {"doubts": ["One of the face's protons moved to, or well towards, another atom under the bound molecule. The binding includes that, and no barrier to it was searched for."]}, "run_times": ["placing of the adsorbate's starts, by geometry alone: 3 s on 4 vCPUs (Intel Xeon).", "relaxations with a learned potential, and not DFT, 2 runs (122 atoms): 1 to 35 s each on one shared H100.", "anneals by molecular dynamics, and relaxations with a learned potential, and not DFT, 4 runs (120 to 122 atoms): 34 to 65 s each on one shared H100.", "search for poses with the learned potential PET-MAD-S 1.6.0 and D3 (122 atoms): 1,951 s on 16 vCPUs (Intel Xeon).", "r²SCAN+rVV10 relaxation, with the learned potential PET-MAD choosing the steps, 15 runs (115 to 122 atoms): 54 to 269 s each on 16 vCPUs (AMD EPYC, Intel Xeon).", "r²SCAN+rVV10 single point, with a search for lower electronic states, 25 runs (115 to 122 atoms): 43 to 307 s each on 16 vCPUs (AMD EPYC, Intel Xeon).", "r²SCAN+rVV10 relaxation of a molecule in the DFT code, with the learned potential PET-MAD choosing the steps, 3 runs (2 to 7 atoms): 17 to 32 s each on 8 vCPUs (AMD EPYC).", "r²SCAN+rVV10 single point of a molecule in the DFT code, with a search for lower electronic states, 3 runs (2 to 7 atoms): 17 to 32 s each on 8 vCPUs (AMD EPYC).", "search for the step's paths with the learned potential PET-MAD and D3(BJ), 3 runs (122 atoms): 4,337 to 7,983 s each on 16 vCPUs (AMD EPYC, Intel Xeon).", "first guesses at the step's saddles with the learned potential PET-MAD and D3(BJ), 3 runs (122 atoms): 378 to 814 s each on 16 vCPUs (AMD EPYC, Intel Xeon).", "searches for saddles and their ends with a learned potential, and not DFT, 9 runs (122 atoms): 27 to 490 s each on one shared H100.", "turning groups about their bonds, with no energies, 3 runs: 2 to 3 s each on 4 vCPUs (AMD EPYC).", "checks of the proposed structures with the learned potential PET-MAD and D3(BJ), 3 runs (122 atoms): 308 to 617 s each on 8 vCPUs (AMD EPYC).", "r²SCAN+rVV10 search for saddles and their ends in the DFT code, with the learned potential PET-MAD choosing the steps, 3 runs (122 atoms): 742 to 1,837 s each on 32 vCPUs (AMD EPYC, Intel Xeon).", "rev-vdW-DF2 single point of a molecule in the DFT code, with a search for lower electronic states, 3 runs (2 to 7 atoms): 12 to 16 s each on 8 vCPUs (AMD EPYC).", "optB88-vdW single point of a molecule in the DFT code, with a search for lower electronic states, 3 runs (2 to 7 atoms): 13 to 19 s each on 8 vCPUs (AMD EPYC).", "HSE06-D3(BJ) single point of a molecule in the DFT code, with a search for lower electronic states (7 atoms): 9 s on one H200.", "HSE06-D3(BJ) single point of a molecule in the DFT code, with a search for lower electronic states, 2 runs (2 atoms): 14 s each on 8 vCPUs (AMD EPYC).", "rev-vdW-DF2 single point, with a search for lower electronic states, 2 runs (115 to 122 atoms): 92 to 200 s each on 16 vCPUs (Intel Xeon).", "optB88-vdW single point, with a search for lower electronic states, 2 runs (115 to 122 atoms): 36 to 101 s each on 16 vCPUs (AMD EPYC, Intel Xeon).", "HSE06-D3(BJ) single point, with a search for lower electronic states, 2 runs (115 to 122 atoms): 173 to 211 s each on 16 vCPUs (AMD EPYC).", "rev-vdW-DF2 single points on 6 structures in the DFT code, with a search for lower electronic states (122 atoms): 399 s on 16 vCPUs (Intel Xeon).", "optB88-vdW single points on 6 structures in the DFT code, with a search for lower electronic states (122 atoms): 631 s on 16 vCPUs (Intel Xeon).", "HSE06-D3(BJ) single points on 6 structures in the DFT code, with a search for lower electronic states (122 atoms): 1,785 s on 16 vCPUs (Intel Xeon).", "rev-vdW-DF2 single points on 5 structures in the DFT code, with a search for lower electronic states (122 atoms): 254 s on 16 vCPUs (AMD EPYC).", "optB88-vdW single points on 5 structures in the DFT code, with a search for lower electronic states (122 atoms): 499 s on 16 vCPUs (Intel Xeon).", "HSE06-D3(BJ) single points on 5 structures in the DFT code, with a search for lower electronic states (122 atoms): 709 s on 16 vCPUs (AMD EPYC).", "rev-vdW-DF2 single points on 3 structures in the DFT code, with a search for lower electronic states (122 atoms): 438 s on 16 vCPUs (Intel Xeon).", "optB88-vdW single points on 3 structures in the DFT code, with a search for lower electronic states (122 atoms): 302 s on 16 vCPUs (AMD EPYC).", "HSE06-D3(BJ) single points on 3 structures in the DFT code, with a search for lower electronic states (122 atoms): 612 s on 16 vCPUs (AMD EPYC).", "r²SCAN+rVV10 force constants by finite differences in the DFT code, 9 runs (115 to 122 atoms): 220 to 1,887 s each on 16 vCPUs (AMD EPYC, Intel Xeon).", "r²SCAN+rVV10 force constants by finite differences in the DFT code, 2 runs (2 to 7 atoms): 103 to 161 s each on 8 vCPUs (AMD EPYC, Intel Xeon).", "ωB97M-V single point, with a search for lower electronic states, 2 runs (115 to 122 atoms): 1,038 to 1,488 s each on 16 vCPUs (Intel Xeon).", "ωB97M-V single point of a molecule in the DFT code, with a search for lower electronic states (7 atoms): 13 s on one H200."]}